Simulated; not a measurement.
{"formula": "CdBeS2", "space_group": "Pmc2_1", "property": "surface energy and band edges", "of": {"face": "(1 1 0)", "termination": "CdBeS, with S at 0.17 Å beneath it as cut"}, "method": {"name": "r²SCAN on a slab, with HSE06 for the band edges that are marked so", "program": "dft", "known_error": "In our tests on ten faces, ionisation energies were on average 0.4 eV off in HSE06 and 0.8 in r²SCAN, and up to 1.1 and 1.7 too low (MgO), and seven faces' affinities 0.3 and 0.4 eV off on average, and up to 0.9 and 1.2; the surface energy is untested."}, "notes": ["The band edges are the crystal's own, and leave out the face's states in the gap.", "The cut breaks 4.2 Be–S (2.18 Å) and 4.2 Cd–S (2.52 Å) bonds per nm², for the two new faces together.", "The slab is bare and stoichiometric. A learned potential (PET-OMat) chose its cut and starting positions, from which r²SCAN relaxed it, with its middle held. A reconstruction may have been missed.", "The remaining notes are on the crystal's structure and ground state.", "The gap in r²SCAN is typically 20 to 30% too narrow, by our tests."], "values": {"surface_energy_J_per_m2": 0.4, "ionisation_energy_eV": 5.97, "electron_affinity_eV": 3.27, "ionisation_energy_hse06_eV": 6.32, "electron_affinity_hse06_eV": 3.07, "gap_at_face_eV": 2.59, "empty_surface_states_below_conduction_bottom_eV": 0.11, "tensile_surface_stress_averaged_over_directions_N_per_m": 0.3, "outer_atoms_move_out_from_slab_middle_A": {"Be": -0.56, "Cd": -0.34, "S": -0.04}}, "structure": {"cell": {"a": 3.695, "b": 6.698, "c": 6.224}, "sites": [["Cd", "2a", 0, 0.1755, 0], ["Be", "2b", 0.5, 0.3453, 0.4942], ["S", "2a", 0, 0.193, 0.4058], ["S", "2b", 0.5, 0.3787, 0.8335]], "relaxed_in": "r²SCAN", "starting_structure": "a calculated one from the Alexandria database", "slab": {"atoms": 48, "thickness_A": 19.4, "surface_cell": {"a": 6.22, "b": 7.65, "gamma": 90.0}}}, "ground_state": {"method": "r²SCAN", "program": "dft", "energy_above_hull_meV_per_atom": 63, "magnetic_order": "none"}, "run_times": {"this_property": ["The learned potential PET-OMat, first guess at the structure, which DFT may not use (8 atoms): 11 s on 4 vCPUs (AMD EPYC).", "The learned potential PET-OMat, screening and relaxations of candidate slabs, 3 runs (at most 128 atoms): from 25 s (1 face) to 5.7 min (13 faces) on 16 vCPUs, summing to 7.3 min.", "r²SCAN relaxation in a fixed cell, 6 runs (cell with vacuum): from 8 s (24 atoms, 9 k-points, 4 steps) to 21 s (48 atoms, 9 k-points, 5 steps) on 16 vCPUs (AMD EPYC), summing to 82 s.", "r²SCAN relaxation in a fixed cell, 2 runs (16 atoms, 15 k-points, cell with vacuum, 4 steps): 30 to 31 s each on 4 vCPUs (Intel Xeon).", "r²SCAN single point, 4 runs (12 k-points, cell with vacuum): from 10 s (32 atoms) to 13 s (40 atoms) on 16 vCPUs (AMD EPYC), summing to 45 s.", "r²SCAN single point, 12 runs: from 8 s (16 atoms, 8 k-points, cell with vacuum) to 53 s (24 atoms, 24 k-points, cell with vacuum) on 4 vCPUs, summing to 5.2 min.", "r²SCAN single point with band energies, 4 runs (cell with vacuum): from 14 s (24 atoms, 24 k-points, bands at 26 k-points) to 28 s (40 atoms, 12 k-points, bands at 16 k-points) on 16 vCPUs (AMD EPYC), summing to 89 s.", "r²SCAN single point with band energies, 2 runs (8 atoms, bands at 1 k-point): 11 s (54 k-points) and 12 s (72 k-points) on 4 vCPUs (Intel Xeon).", "HSE06 single point, 5 runs: from 12 s (8 atoms, 72 k-points) to 27 s (32 atoms, 4 k-points, cell with vacuum) on 16 vCPUs (AMD EPYC), summing to 81 s.", "Together these used 3.7 vCPU-hours.", "These runs were for 4 cuts of its faces together."]}}